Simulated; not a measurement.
{"formula": "Ca4Zn3Ga5", "space_group": "Pm", "property": "relaxed structure and formation energy", "method": {"name": "r²SCAN", "program": "dft", "known_error": "On alloys and other crystals with few anions or none in our tests, it missed measured formation enthalpies by 0.05 eV per atom and volumes by 1.5% on average. Its competing phases and elements may have used any of our builds. Put on one zero, their energies agreed within 0.13 meV per atom in nine of ten, but about one magnetic run in fifty ended in another state."}, "notes": ["A learned potential took the relaxation's first steps, and DFT finished it. No distortion of lower symmetry was looked for, except any that an order of spins or orbitals brings, so the crystal may be unstable against one.", "The hull is built from a list of measured and predicted phases of these elements, in the same method. Most of those were relaxed by a learned potential and then loosely by DFT, which in a few left the potential's cell as it was.", "The states at the Fermi level are averaged over about 0.1 eV.", "A label such as Ca1 counts that element's sites, in the structure's order.", "The formation energy is relative to fcc Ca, hcp Zn and α-Ga.", "Our list of phases has no other structure of this formula, so none was compared."], "values": {"formation_energy_eV_per_atom": -0.516, "energy_above_hull_meV_per_atom": 2, "cohesive_energy_eV_per_atom": 2.76, "band_gap_eV": 0.0, "states_at_fermi_level_per_eV_per_atom": 0.34, "unenhanced_sommerfeld_coefficient_mJ_per_K2_per_mol_of_atoms": 0.79, "density_g_per_cm3": 4.71, "volume_Å3_per_atom": 20.72, "magnetic_order": "none", "dimensions_of_bonding": 3, "is_polar": true, "nearest_neighbours_Å": {"Zn–Ga": 2.56, "Ga–Ga": 2.62, "Ca–Zn": 3.06, "Ca–Ga": 3.07}, "neighbours": {"Ca1": "8 Ga at 3.07 to 3.31 Å, 4 Zn (1 at 3.17, 1 at 3.22 and 2 at 3.30 Å) and 4 Ca (1 at 3.66, 1 at 3.75 and 2 at 3.86 Å)", "Ca2": "4 Zn (2 at 3.06, 1 at 3.15 and 1 at 3.20 Å), 8 Ga at 3.09 to 3.32 Å and 4 Ca (1 at 3.66, 1 at 3.75 and 2 at 3.88 Å)", "Ca3 and Ca4": "5 Zn at 3.07 to 3.33 Å, 7 Ga at 3.07 to 3.26 Å and 4 Ca at 3.67 to 3.88 Å", "Zn1, Zn2 and Zn3": "4 Ga at 2.56 to 2.84 Å and 6 Ca at 3.06 to 3.33 Å", "Ga1": "4 Zn (2 at 2.58, 1 at 2.63 and 1 at 2.82 Å) and 6 Ca at 3.07 to 3.25 Å", "Ga2": "2 Ga at 2.62 Å, 2 Zn at 2.63 and 2.84 Å and 6 Ca at 3.07 to 3.31 Å", "Ga3": "3 Zn (2 at 2.59 and 1 at 2.66 Å), 1 Ga at 2.80 Å and 6 Ca (2 at 3.07, 1 at 3.16 and 3 at 3.25 Å)", "Ga4": "3 Zn (2 at 2.56 and 1 at 2.79 Å), 1 Ga at 2.66 Å and 6 Ca at 3.09 to 3.30 Å", "Ga5": "4 Ga (2 at 2.62, 1 at 2.66 and 1 at 2.80 Å) and 6 Ca at 3.07 to 3.32 Å"}, "shortest_distances_of_other_pairs_Å": {"Zn–Zn": 3.76}, "lowest_mixture_of_other_formulas": [{"formula": "CaZnGa", "space_group": "Imm2", "share_of_atoms": 0.5, "formation_energy_eV_per_atom": -0.49, "structure_is_from": "our own calculations"}, {"formula": "Ca2ZnGa3", "space_group": "Cm", "share_of_atoms": 0.5, "formation_energy_eV_per_atom": -0.546, "structure_is_from": "the Materials Project"}], "energy_above_that_mixture_meV_per_atom": 2}, "structure": {"cell": {"a": 7.291, "b": 4.445, "c": 7.671, "beta": 89.99}, "sites": [["Ca", "1a", 0, 0, 0], ["Ca", "1a", 0.494, 0, 0.0869], ["Ca", "1b", 0.0008, 0.5, 0.5881], ["Ca", "1b", 0.4958, 0.5, 0.5017], ["Zn", "1a", 0.1904, 0, 0.3788], ["Zn", "1a", 0.6872, 0, 0.713], ["Zn", "1b", 0.3082, 0.5, 0.8773], ["Ga", "1a", 0.3, 0, 0.7059], ["Ga", "1a", 0.8006, 0, 0.3872], ["Ga", "1b", 0.193, 0.5, 0.2062], ["Ga", "1b", 0.6902, 0.5, 0.8791], ["Ga", "1b", 0.8086, 0.5, 0.2069]], "relaxed_in": "r²SCAN", "before_relaxation": {"source": "a guess, made by putting other elements into another crystal's structure, and relaxing or resizing it with learned potentials", "space_group": "Pm", "cell": {"a": 7.322, "b": 4.484, "c": 7.608, "beta": 90.18}, "sites": [["Ca", "1a", 0, 0, 0], ["Ca", "1a", 0.4947, 0, 0.0952], ["Ca", "1b", 0.0022, 0.5, 0.595], ["Ca", "1b", 0.4981, 0.5, 0.5036], ["Zn", "1a", 0.186, 0, 0.3822], ["Zn", "1a", 0.6837, 0, 0.7199], ["Zn", "1b", 0.3118, 0.5, 0.8804], ["Ga", "1a", 0.3031, 0, 0.7081], ["Ga", "1a", 0.803, 0, 0.3951], ["Ga", "1b", 0.1917, 0.5, 0.2083], ["Ga", "1b", 0.6912, 0.5, 0.8845], ["Ga", "1b", 0.8126, 0.5, 0.2126]]}}, "notes_on_the_results": {"notes": ["The relaxed crystal is itself among the listed phases, one built by analogy with a form of Ca₄Au₅Cd₃.", "No lower state came from starting with parallel or opposed spins."]}, "run_times": {"relaxation_and_ground_state": ["The learned potential PET-MAD, first guess at the structure, which DFT may not use (12 atoms): 10 s on 4 vCPUs (Intel Xeon).", "r²SCAN single point, 2 runs (12 atoms): 23 s (128 k-points, light settings) and 31 s (45 k-points, spin-polarised) on 4 vCPUs (AMD EPYC).", "r²SCAN single point, 9 runs (12 atoms): from 11 s to 17 s (both of those: 128 k-points, spin-polarised, light settings) on 16 vCPUs (AMD EPYC), summing to 2.3 min.", "r²SCAN relaxation (12 atoms, 168 k-points, 5 steps): 19 s on 16 vCPUs (AMD EPYC).", "r²SCAN single point with band energies (12 atoms, 180 k-points, bands at 270 k-points): 27 s on 16 vCPUs (AMD EPYC).", "Together these used 54 vCPU-minutes."]}}